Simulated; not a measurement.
{"formula": "AlMoO4", "space_group": "Cmmm", "property": "infrared spectrum", "method": {"name": "r²SCAN+U (U = 2.7 eV on Mo), from the harmonic vibrations at Γ and the Born charges, with those charges from Berry phases, and with the electronic permittivity in HSE06", "program": "dft", "known_error": "In our tests of r²SCAN on 200 measured infrared and Raman lines of 41 crystals, half of the frequencies were within 1.6% and nine in ten within 7%, soft ones worst, but no intensity was compared with a measurement; none of those tests was on a magnet."}, "notes": ["In our tests HSE06's electronic permittivity was 5% below the measured one in MnO, and 7 to 25% below PBEsol+U's in four oxides.", "By symmetry, the optical modes are 2Ag + 2B1g + B2g + B3g, seen in Raman spectra alone; and 3B1u + 3B2u + 3B3u, seen in infrared spectra alone.", "The lines are at their harmonic, transverse frequencies. Stability away from Γ wasn't calculated. Intensities are areas, averaged over directions and for a mole of the formula as it's written. A relative one has the largest as 100, and is null where symmetry forbids the line. Brackets give the direction of the field that is absorbed. Only the main shares of the kinetic energy are given. A line with no motion named may still stretch bonds.", "The remaining notes are on the crystal's structure and ground state.", "The gap in r²SCAN+U may be too narrow, but a U on Mo or W can also open a gap in a crystal that is really a metal.", "r²SCAN+U can choose the wrong magnetic order, or give one to a crystal that really has none.", "A U can give moments to a compound with one d electron that really has none, as it does the metal SrVO₃, and VO₂, whose ions really pair."], "caution": "The crystal's structure or ground state is in some doubt; see the notes after the results.", "values": {"infrared_active_lines": 9, "strongest_line_cm-1": 205, "its_intensity_km_per_mol": 2411, "total_intensity_km_per_mol": 8641, "highest_polar_longitudinal_frequency_cm-1": 891, "lines": [{"frequency_cm-1": 140, "symmetry": "B1u (∥ c)", "relative_intensity": 28, "raman_active": false, "kinetic_energy": "Mo 43%, O 34%, Al 22%"}, {"frequency_cm-1": 167, "symmetry": "B1g", "relative_intensity": null, "raman_active": true, "kinetic_energy": "O 100%"}, {"frequency_cm-1": 205, "symmetry": "B3u (∥ a)", "relative_intensity": 100, "raman_active": false, "kinetic_energy": "O 65%, Al 22%"}, {"frequency_cm-1": 357, "symmetry": "B2u (∥ b)", "relative_intensity": 13, "raman_active": false, "kinetic_energy": "O 71%, Mo 29%"}, {"frequency_cm-1": 383, "symmetry": "B1u (∥ c)", "relative_intensity": 76, "raman_active": false, "kinetic_energy": "Al 62%, O 38%", "motion": "stretches Al–O"}, {"frequency_cm-1": 396, "symmetry": "B2g", "relative_intensity": null, "raman_active": true, "kinetic_energy": "O 100%", "motion": "stretches Al–O"}, {"frequency_cm-1": 437, "symmetry": "B3u (∥ a)", "relative_intensity": 18, "raman_active": false, "kinetic_energy": "Al 56%, O 23%, Mo 20%", "motion": "stretches Al–O"}, {"frequency_cm-1": 462, "symmetry": "B2u (∥ b)", "relative_intensity": 26, "raman_active": false, "kinetic_energy": "Al 84%", "motion": "stretches Al–O"}, {"frequency_cm-1": 472, "symmetry": "B1g", "relative_intensity": null, "raman_active": true, "kinetic_energy": "O 100%"}, {"frequency_cm-1": 539, "symmetry": "B3g", "relative_intensity": null, "raman_active": true, "kinetic_energy": "O 100%", "motion": "stretches Mo–O"}, {"frequency_cm-1": 551, "symmetry": "B1u (∥ c)", "relative_intensity": 19, "raman_active": false, "kinetic_energy": "O 94%", "motion": "stretches Mo–O"}, {"frequency_cm-1": 572, "symmetry": "B3u (∥ a)", "relative_intensity": 46, "raman_active": false, "kinetic_energy": "O 78%", "motion": "stretches Mo–O"}, {"frequency_cm-1": 604, "symmetry": "Ag", "relative_intensity": null, "raman_active": true, "kinetic_energy": "O 100%", "motion": "stretches Mo–O and Al–O"}, {"frequency_cm-1": 697, "symmetry": "B2u (∥ b)", "relative_intensity": 32, "raman_active": false, "kinetic_energy": "O 88%", "motion": "stretches Mo–O and Al–O"}, {"frequency_cm-1": 851, "symmetry": "Ag", "relative_intensity": null, "raman_active": true, "kinetic_energy": "O 100%", "motion": "stretches Mo–O and Al–O"}]}, "structure": {"cell": {"a": 6.29, "b": 6.439, "c": 2.964}, "sites": [["Al", "2a", 0, 0, 0], ["Mo", "2c", 0.5, 0, 0.5], ["O", "4h", 0.1978, 0, 0.5], ["O", "4i", 0, 0.2914, 0]], "relaxed_in": "r²SCAN+U (U = 2.7 eV on Mo)", "starting_structure": "a calculated one from the Alexandria database"}, "ground_state": {"method": "r²SCAN+U", "program": "dft", "energy_above_hull_meV_per_atom": 23, "magnetic_order": "antiferromagnetic"}, "notes_on_the_results": {"notes": ["The Born charges, as means over directions and each element's atoms, are 4.02 for Al, 6.10 for Mo and −2.53 for O.", "The remaining notes are on the crystal's structure and ground state.", "A U works against bonds between atoms of Mo or W, and favours moments in their place: in our tests with r²SCAN, it removed the pairs of MoO₂'s measured structure, and took the real La₂Mo₂O₇ from 9 to 67 meV per atom above the hull. Here such atoms have moments and lie near enough to bond, so those moments, the structure and any gap may be false, and the crystal may seem more stable than it is."]}, "run_times": {"this_property": ["r²SCAN+U finite-difference Γ-point phonons with their ground state (12 atoms, 144 k-points, spin-polarised): 2.8 min on 16 vCPUs (AMD EPYC).", "r²SCAN+U single point with Berry-phase polarisation, 4 runs (12 atoms, 245 k-points, spin-polarised): 28 to 66 s each on 4 vCPUs (AMD EPYC), summing to 3.3 min.", "r²SCAN+U single point with Berry-phase polarisation, 7 runs (12 atoms, 245 k-points, spin-polarised): 26 to 48 s each on 16 vCPUs (AMD EPYC), summing to 3.6 min.", "HSE06 single point (12 atoms, 32 k-points, spin-polarised): 32 s on 16 vCPUs (AMD EPYC).", "HSE06 DFPT permittivity and Born charges with their ground state (12 atoms, 32 k-points, spin-polarised): 3.4 min on 16 vCPUs (Intel Xeon).", "Together these used 3.0 vCPU-hours."]}}